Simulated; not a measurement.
{"formula": "Cr3Sb(PO4)6", "space_group": "P1", "property": "refractive index and optical absorption", "method": {"name": "r²SCAN+U by independent particles, moved to HSE06's gap, without excitons, local fields, phonons or spin–orbit coupling", "program": "dft", "known_error": "We have no test on magnets, and in our tests on 54 other crystals with direct gaps over 1.2 eV, it missed the refractive index measured below the gap by 3% on average."}, "notes": ["HSE06 can hold up moments and open a false gap in a compound that is really a metal, as many with one d electron or a mixed valence are.", "The onsets share the error of HSE06's gap. In our tests on 44 magnetic insulators of 3d metals, HSE06 missed the measured gap, mostly an edge of absorption, by 0.7 eV on average, and was usually too wide.", "Coordinates of k are in the reciprocal axes of the conventional cell.", "The remaining notes are on the crystal's structure and ground state.", "r²SCAN+U can choose the wrong magnetic order, or give one to a crystal that really has none.", "With a U, an order of the d orbitals can distort a crystal far more than it really does."], "caution": "Some of these results are doubtful; see the notes after them.", "structure": {"cell": {"a": 8.202, "b": 8.21, "c": 8.653, "alpha": 61.77, "beta": 61.89, "gamma": 60.07}, "sites": [["Cr", "1a", 0, 0, 0], ["Cr", "1a", 0.213, 0.2155, 0.3613], ["Cr", "1a", 0.4929, 0.4958, 0.5169], ["Sb", "1a", 0.7094, 0.7089, 0.8754], ["P", "1a", 0.1113, 0.3819, 0.6902], ["P", "1a", 0.3198, 0.8935, 0.1872], ["P", "1a", 0.3801, 0.8196, 0.6893], ["P", "1a", 0.6032, 0.3166, 0.1926], ["P", "1a", 0.8191, 0.1121, 0.6883], ["P", "1a", 0.8899, 0.6037, 0.1904], ["O", "1a", 0.0914, 0.4556, 0.217], ["O", "1a", 0.1281, 0.1895, 0.8488], ["O", "1a", 0.1663, 0.3512, 0.5097], ["O", "1a", 0.1789, 0.874, 0.1336], ["O", "1a", 0.1882, 0.832, 0.8465], ["O", "1a", 0.24, 0.0936, 0.2121], ["O", "1a", 0.2515, 0.467, 0.6683], ["O", "1a", 0.3481, 0.7322, 0.3656], ["O", "1a", 0.3477, 0.9805, 0.5087], ["O", "1a", 0.4564, 0.2414, 0.2101], ["O", "1a", 0.4686, 0.6166, 0.6645], ["O", "1a", 0.5203, 0.8821, 0.0295], ["O", "1a", 0.5356, 0.8455, 0.7213], ["O", "1a", 0.55, 0.3512, 0.3724], ["O", "1a", 0.5741, 0.517, 0.034], ["O", "1a", 0.6144, 0.2491, 0.6751], ["O", "1a", 0.7291, 0.5499, 0.3651], ["O", "1a", 0.8126, 0.1703, 0.1507], ["O", "1a", 0.8447, 0.1287, 0.8449], ["O", "1a", 0.8478, 0.8972, 0.7221], ["O", "1a", 0.871, 0.813, 0.1493], ["O", "1a", 0.8853, 0.5743, 0.0284], ["O", "1a", 0.8976, 0.5376, 0.7211], ["O", "1a", 0.9768, 0.1652, 0.5069]], "relaxed_in": "r²SCAN+U (U = 1 eV on Cr)", "starting_structure": "a calculated one from the Materials Project"}, "values": {"refractive_index_at_long_wavelengths": 2.57, "electronic_permittivity": 6.58, "refractive_index_at_589_nm": 1.74, "refractive_index_at_589_nm_by_polarisation": {"at 31° from b": 1.34, "at 24° from a": 1.67, "at 23° from c": 2.15}, "birefringence_at_long_wavelengths": 0.352, "birefringence_at_589_nm": 0.809, "abbe_number": null, "onset_of_direct_absorption_at_1_per_μm_eV": 1.16, "onset_above_band_gap_eV": 0.01, "onset_of_direct_absorption_at_10_per_μm_eV": 1.2, "direct_absorption_at_589_nm_per_μm": 15, "efficiency_of_an_ideal_solar_cell_0.5_μm_thick_by_direct_absorption_percent": 32.9}, "ground_state": {"method": "r²SCAN+U", "program": "dft", "energy_above_hull_meV_per_atom": 48, "magnetic_order": "ferromagnetic"}, "notes_on_the_results": {"notes": ["Every transition is moved up by 0.88 eV, which makes the least direct gap 1.16 eV, as in HSE06. That is also its band gap, to within 0.02 eV.", "The transition across r²SCAN+U's least direct gap, at the zone-boundary point k = (0, 0, 0.5), is weak: its Kane energy 2|p|²/m is 0.03 eV, as a mean over polarisations. No transition at that point up to 3.0 eV higher has a mean Kane energy of 1 eV. But absorption is strong just above that gap, so the transition across the least direct gap doesn't describe the edge.", "Up to 8 eV, the mean ε₂, smoothed by 0.1 eV, has peaks of 11 at 1.4 eV, 3.4 at 2.3 eV and 2.3 at 6.1 eV.", "Light of 589 nm lies above the direct gap, so the index there is the real part of a complex one, which we haven't tested and which can change fast with the wavelength. The mean index doesn't rise from 656 nm to 486, where it is 1.43 and 1.28, so it has no Abbe number.", "Sunlight (AM1.5G) offers 42.9 mA/cm² above the band gap of 1.14 eV, of which a film 500 nm thick on a mirror, with no reflection at its front, absorbs 42.1. With only the radiative loss of a perfect absorber with that gap, a film's efficiency would be 32.9%. That is as uncertain as the absorption near the edge.", "The shift exceeds the gap that it corrects, so the strength of the absorption near the edge is uncertain. Where that absorption is strong, the index is uncertain too, even at long wavelengths. In a magnet one shift for all transitions is crude, and those within an ion's own shell, which colour many such crystals, are missing. If p, d or f levels of Sb form a band edge, spin–orbit coupling mixes them, which can brighten a weak or forbidden transition, though not one that parity forbids.", "The remaining notes are on the crystal's structure and ground state.", "The crystal's relaxation moved far from the starting structure.", "The crystal's relaxation began in space group R3 with 34 atoms in the primitive cell, and didn't keep that symmetry.", "In our tests on oxides of tetravalent or pentavalent Cr, so narrow a gap in r²SCAN with a U was typically a quarter of HSE06's. So it may be several times too narrow, though the only one that we could set against measurement was too wide."]}, "run_times": {"this_property": ["HSE06 single point with band energies (34 atoms, 3×3×3 k-mesh, bands at 10 k-points, spin-polarised): 2.6 min on 32 vCPUs (AMD EPYC).", "r²SCAN+U single point with independent-particle optics (34 atoms, 120 k-points, 60-point k-mesh for the optics, 228 bands, k·p interpolation between the k-points, spin-polarised): 4.5 min on 16 vCPUs (AMD EPYC).", "r²SCAN+U single point with independent-particle optics (34 atoms, 120 k-points, 1 k-point for the optics, 54 empty bands, spin-polarised): 4.8 min on 16 vCPUs (AMD EPYC).", "Together these used 3.9 vCPU-hours."]}}